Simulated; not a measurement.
{"formula": "TeO2", "space_group": "P2_12_12_1", "property": "point defect", "of": {"defect": "Tm on Te's site"}, "method": {"name": "r²SCAN supercell at one k-point, searched from several starting structures in PBEsol, corrected for its size, and set against HSE06's band edges, with the 4f electrons of Tm held in the core, as many as Tm³⁺ has", "program": "VASP 6.6.1, with our DFT code for the band edges and the permittivity, and pydefect 0.10.1 for the correction", "known_error": "This sort of defect wasn't checked systematically, but donors' levels deeper than 0.1 eV were 0.4 eV from measured ones on average, and anion vacancies' 0.6 eV; any level at which the 4f shell of Tm gains or loses an electron is missing, and so is any charge that needs one; formation energies were 0.5 eV off for Schottky and Frenkel pairs, nearly all in halides, and a like calculation of neutral oxygen vacancies was 0.8 eV off."}, "notes": ["Charges from +3 to −1 were calculated, in a supercell of 48 atoms whose images lie 9.8 Å apart. There, at one mean-value k-point, away from Γ, VASP relaxed 14 defect structures with PBEsol, and then, with r²SCAN, the best at each charge that the defect held. A relaxation stops, often at its first step in the second functional, once it is predicted to gain under 4 meV more in the first or 8 meV in the second, and that gain is counted. One that runs out of steps may have up to 50 meV left. The size correction (after Kumagai and Oba) uses a static permittivity of 11 to 22 by axis.", "The band edges are HSE06's, by our DFT code, 4.2 eV apart. Aligned by the mean electrostatic potential, HSE06's valence-band top lies 0.50 eV below r²SCAN's, and its conduction-band bottom 0.28 eV above r²SCAN's, whose gap is 3.46 eV with the supercell's settings. These values leave out spin–orbit coupling, which narrows the ground state's gap by 0.13 eV. Unless it is said below, a deep level stays put while those edges move, so its depth changes by that edge's shift.", "This Tm has no valence electron left to give once the defect's charge is −1, so at +1 the further holes are on the host's atoms, some of which may have formed a new bond. Only the nearest neighbours are listed, so longer bonds may be left out.", "The remaining notes are on the crystal's structure and ground state.", "The gap in r²SCAN is typically 20 to 30% too narrow, by our tests.", "With spin–orbit coupling a gap in r²SCAN is usually too narrow, so it needn't be nearer the real one than the gap without."], "caution": "Some of these results are doubtful; see the notes after them.", "structure": {"cell": {"a": 4.433, "b": 4.882, "c": 8.785}, "sites": [["Te", "4a", 0.1184, 0.0321, 0.3975], ["O", "4a", 0.1712, 0.2464, 0.2246], ["O", "4a", 0.2252, 0.3572, 0.5397]], "relaxed_in": "r²SCAN", "starting_structure": "a measured one from the Crystallography Open Database"}, "values": {"stable_charges": null, "transition_levels": null, "formation_energy_with_fermi_level_at_valence_band_top_eV": null, "formation_energy_with_fermi_level_in_mid_gap_eV": null}, "ground_state": {"method": "r²SCAN", "program": "our DFT code", "energy_above_hull_meV_per_atom": 0, "magnetic_order": "none"}, "notes_on_the_results": {"notes": ["The defect's levels aren't settled, since at a charge of +3 and +2 the whole cell rearranged. Started from the same rearrangement, the perfect supercell gains nothing that matters in PBEsol, so the rearrangement is the defect's own, and reaches too far for this cell.", "The study goes on without counting those runs of the defect, so none of the numbers below is settled. That leaves no calculated state at a charge of +3 and +2, though one there may be stable. It may lie far lower, so any formation energy below may be far too high, and any charge beyond those that were calculated is a guess. As the Fermi level rises through the gap, the defect's charge goes from +1 to 0, then −1. (+1/0) isn't settled: it comes out 0.59 eV above the valence-band top and 3.66 eV below the conduction-band bottom, but would move towards the trapped hole's level by as much as that one is too deep. The crossing (+1/−1) doesn't depend on that, and lies 0.66 eV above the valence-band top. (0/−1) lies 0.74 eV above the valence-band top and 3.51 eV below the conduction-band bottom: its hole traps itself on and around one O (one with 1 Te and 1 Tm neighbours). That comes from the closed shell's own orbital, counted from the band edge, which avoids the self-interaction that spreads such a carrier. This level moves with that edge, so HSE06's shift is no part of its depth. A missing state could only deepen the acceptor level.", "At a charge of −1, it has 5 O at 2.07 to 2.47 Å, where Te had 4 O at 1.86 to 2.18 Å, and lies 0.3 Å off the site. At a charge of +1, it has 6 O at 2.18 to 2.49 Å, where Te had 4 O at 1.86 to 2.18 Å, and lies 0.4 Å off the site, and one O atom has moved 1.0 Å towards the defect's site. At a charge of 0 the defect has the trapped hole. 42% of its orbital is on one O, with 18% on one Te and 16% on another O nearby. The first O's bond to Te, of 1.93 Å, hardly changes, and its bond to Tm, of 2.07 Å, lengthens by 0.19 Å. The angle between those two bonds opens from 133° to 144°.", "Formation energy, not settled: 1.53 eV with the Fermi level in mid-gap (2.33 eV at the valence-band top and −0.59 eV at the conduction-band bottom), under the conditions of growth that favour the defect most, with chemical potentials, counted from the elements at 0 K, of −9.23 eV for Tm and −0.97 eV for Te, in equilibrium with O₂ gas at 1000 K and 1 bar and solid Tm₂Te₅O₁₃ from the Materials Project. Where the energy is below zero, the defect would form until it had moved the Fermi level.", "At a charge of 0 the defect can capture an electron from the conduction-band bottom, which frees 3.51 eV. Its luminescence isn't settled, since its levels aren't, so these numbers are only for information. The atoms then move, by 5.4 amu^½ Å in mass-weighted distance, and give 0.96 eV to phonons, so the emission peaks at 2.54 eV. Of that relaxation, 0.38 eV is the correction for the cell's size, mostly for the ions' polarisation beyond it. The motion and its forces are only those within the cell. By the forces that set off that motion, the phonons' mean energy is 52 meV, and so the Huang–Rhys factor is 19. That makes the band 0.52 eV wide at half its height in the cold, and 0.60 eV at 300 K. The two states' parabolas cross 1.7 eV up, which is the classical barrier to capture without light. Any error in HSE06's gap passes into these energies.", "At a charge of +3 and +2 at least one starting structure didn't settle, or rearranged the whole cell, and is left out. The 4f electrons of Tm are held in the core, so any band edge, level or trapping that they would bring is left out.", "These further numbers aren't settled. States at a charge of +3 and +2 aren't counted, since the whole cell rearranged. If they are counted, then by r²SCAN's own states, at +3, +2, +1, 0 and −1, without the trapped one, (+3/+2) lies 0.48 eV above the valence-band top, and (+2/−1) lies 0.84 eV above the valence-band top."]}, "run_times": {"this_property": ["Our DFT code, r²SCAN single point (12 atoms, 48 k-points): 8 s on 4 vCPUs (AMD EPYC).", "Our DFT code, HSE06 single point with band energies (12 atoms, 32 k-points, bands at 4 k-points): 43 s on 16 vCPUs (AMD EPYC).", "Our DFT code, r²SCAN single point with band energies (12 atoms, 108 k-points, bands at 4 k-points): 9 s on 4 vCPUs (AMD EPYC).", "Our DFT code, r²SCAN DFPT Γ-point phonons, permittivity and Born charges with their ground state (12 atoms, 48 k-points, further k-points of its own for the field's response): 21 s on 16 vCPUs (AMD EPYC).", "pydefect, finite-size charge corrections, 23 runs: 2 to 3 s each on 4 vCPUs (AMD EPYC), summing to 50 s.", "Its runs, timed or not, include those on the perfect crystal, and any on an element, but not those behind its hull of competing phases."]}}